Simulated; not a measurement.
{"fragment": "CN", "formula": "CN", "face": "Al₃Ti(110)", "about": "Part of a network of reactions for the thermal atomic layer deposition of Al3Ti on itself. The slab was cut from the crystal at rev-vdW-DF2's lattice (a = 3.833, c = 8.610 Å), and is 8.1 Å thick, with its lowest 57% of atoms held and Al outermost. In rev-vdW-DF2 it had the lowest surface energy of 23 endings of 9 low-index faces that aren't polar, each in its smallest cell, at chemical potentials midway between those of the film's equilibria with its two neighbouring solids. In rev-vdW-DF2's tests of this slab with Cl, CO and an adatom, a finer k-mesh than the energies' moved an energy of adsorption by up to 0.03 eV (1.9%), a wider cell (where the site was the same) by 0.007 eV (0.5%), and more held layers by 0.07 eV (4.5%), where the percentages are of those energies' mean size.", "method": "Plane-wave PAW DFT. rev-vdW-DF2 made the structures and vibrations, from starts that learned potentials proposed, and r²SCAN+rVV10, optB88-vdW and RPBE are single points on those structures. optB88-vdW is close kin to rev-vdW-DF2, so their agreement shows little, and RPBE has no dispersion, so it binds large fragments too weakly. A star marks what is adsorbed. Each fragment is alone in its cell on a clean face, where a film that grows is crowded and rough. Energies are electronic, with no zero-point energy unless they say so. The slab is Al66Ti18, with its lowest 48 atoms held, in a cell of 1.40 nm² by 22.5 Å, with a dipole correction. Its k-mesh is 2×2 shifted for structures and 3×3 shifted for energies, which are extrapolated from a Gaussian smearing of 0.2 eV. Each energy had a search for lower electronic states. rev-vdW-DF2's also tested for a magnet, and the other methods have spin only where it found one. Free molecules and solids were relaxed in rev-vdW-DF2 too, in cells and meshes of their own, and each method has one cutoff for them and the slab. Atoms count as bonded within 1.22 times the sum of their covalent radii plus 0.1 Å, and hollows of different stacking aren't told apart. Wavenumbers are with the slab held still, so by the reduced mass the stretch of a bond to one of its atoms is too low, by up to about half where that atom is much the lighter.", "search": "The learned potential PET-MAD relaxed 40 starts, which were made by docking it at random sites. It then tried 16 changes to the lowest. Another learned potential relaxed 48 more starts. DFT relaxed 2 of the proposed structures.", "known_errors": ["Against 9 binding energies of H, O and small molecules on Ru, Rh and Ir, derived from measurements, the mean absolute error was 0.33 eV (29% of the mean size) in rev-vdW-DF2, 0.49 (43%) in r²SCAN+rVV10, 0.33 (29%) in optB88-vdW and 0.29 (25%) in RPBE. In rev-vdW-DF2, all of them were too strong. RPBE's error is mostly that of NH₃ and two alkanes, which it binds too weakly or not at all. In rev-vdW-DF2, 7 differences between them of over 0.2 eV (0.61 on average) were 25% off, and 100% had the right sign. So rev-vdW-DF2 missed our pass mark (0.2 eV and 25%, with differences under 50% off and 85% right in sign). Trends between faces are barely tested. No measured case had a halogen, a precursor or a large ligand, or was on Mo or a compound.", "A random 75 early fragments were searched again, about three times as hard and from another seed. In rev-vdW-DF2 that found a state over 0.1 eV lower (3% of a mean formation energy) in 6 of them, by at most 0.8 eV. The larger ones among them had had about 50 to 65 starts on PET-MAD, where later ones have 112."], "formation_energy_eV": {"reaction": "CH4(g) + NH3(g) → CN* + 3.5 H2(g)", "rev-vdW-DF2": 1.99, "r²SCAN+rVV10": 2.39, "optB88-vdW": 1.86, "RPBE": 2.72, "range": "0.86 eV, 38% of their mean size (0.53 eV without RPBE)", "signs": "agree"}, "in_rev-vdW-DF2": {"bonded": "C to 2 Al and 1 Ti; N to 2 Al and 1 Ti", "bonds_to_the_slab_Å": {"C1–Al(s)": [2.04, 2.04], "C1–Ti(s)": [2.1], "N2–Al(s)": [1.95, 1.95], "N2–Ti(s)": [2.2]}, "own_bonds_Å": {"C1–N2": 1.4}, "bader_charge_e": -2.92, "bader_charges_e": {"C1": -1.15, "N2": -1.77}, "work_function_eV": {"clean": 4.3, "with_it": 4.35}, "d_band_centre_of_the_bonded_atoms_when_clean_eV": 1.23, "largest_move_of_a_slab_atom_Å": 0.2, "wavenumbers_cm-1": "340 358 399 456 471 997", "poses_and_their_eV_above_it_on_the_structures_mesh": [["C to 2 Al and 1 Ti; N to 2 Al and 1 Ti", 0.0], ["C to 2 Al and 1 Ti; N to 2 Al", 0.01]], "structure_Å": "C1 0.00 0.00 0.63; N2 0.00 -1.39 0.68; Ti(s) 0.00 -0.62 -1.38; Al(s) 1.40 1.40 0.14; Al(s) -1.40 1.40 0.14; Al(s) -1.41 -2.62 0.10; Al(s) 1.41 -2.62 0.09"}, "run_times": ["a search for a fragment's poses with the learned potential PET-MAD (86 atoms): 164 s on 16 vCPUs (Intel Xeon).", "relaxations with a learned potential, and not DFT (86 atoms): 7 s on one shared H100.", "rev-vdW-DF2 relaxation of a slab, 3 runs (84 to 86 atoms): 22 to 42 s each on 16 vCPUs (AMD EPYC).", "rev-vdW-DF2 single point on a slab, with a search for lower electronic states, 4 runs (84 to 86 atoms): 23 to 285 s each on 16 vCPUs (AMD EPYC).", "r²SCAN+rVV10 single point on a slab, with a search for lower electronic states, 2 runs (84 to 86 atoms): 81 to 110 s each on 16 vCPUs (AMD EPYC).", "optB88-vdW single point on a slab, with a search for lower electronic states, 2 runs (84 to 86 atoms): 35 to 43 s each on 16 vCPUs (AMD EPYC).", "RPBE single point on a slab, with a search for lower electronic states, 2 runs (84 to 86 atoms): 30 to 31 s each on 16 vCPUs (AMD EPYC).", "rev-vdW-DF2 force constants of an adsorbate by finite differences in the DFT code (86 atoms): 108 s on 16 vCPUs (AMD EPYC)."]}